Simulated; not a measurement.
{"title": "Ta dissolved in ZrC", "series": ["Guests in ZrC, between the sites", "Guests in ZrC, on the Zr site", "Ta in conducting carbides, between the sites", "Ta in conducting carbides, on a metal's site"], "method": "Plane-wave PAW DFT in our DFT code, in a neutral periodic cell of the ideal crystal, of fixed size, at 0 K, with no zero-point energy or spin–orbit coupling. The learned potential PET-OMat-S 1.0 proposed starting structures, and gives none of the values. r²SCAN relaxed them with quicker settings: a 2×2×2 k-mesh, a smearing of 0.2 eV, coarser grids, larger cores for a host's late metals, and plane waves that fade out around 390 eV. r²SCAN's energies are single points at those structures, on a 5×5×5 mesh (interpolated from a coarser one) with that cutoff at 390 eV and a search for lower electronic and magnetic states, and are extrapolated from a smearing of 0.1 eV to none. PBEsol, RPBE and optB86b-vdW gave single points on the coarse mesh, with spin only where r²SCAN has moments and with those structures stretched to each one's own lattice, and take r²SCAN's correction for the mesh. Tantalum has 13 valence electrons.", "definitions": "A solution energy is that of putting one guest atom in the crystal, and is positive where that costs energy. The guest comes from body-centred cubic Ta. A removed host atom goes to a reservoir at either of two limits. Each is where the host meets that pure element (hexagonal close-packed Zr; diamond) or, if that comes first, where the other element's vacancies cost nothing. Each method has its own limits, which are named as in r²SCAN. These are outer bounds, which ignore antisites, the host's other compounds and any that the guest would form. A relaxation volume is by how much the defect would swell a free crystal, from the cell's pressure. The strain energy is roughly what that swelling would take off the solution energy, and hasn't been taken off. A route's highest saddle includes the making of any vacancy, and so is its activation energy in equilibrium, along its easiest direction. Routes and sites that aren't listed aren't compared, and may be lower.", "known_errors": "These solution energies haven't been checked against measurements. Interstitials' barriers in compounds haven't been checked against measurements. In compounds, activation energies were on average 51% off the measured ones, and 9 of 10 were too high. That misses our mark for the values. In tests, a final mesh 1.6 times as dense moved 9 solution energies by 0.03 eV on average (0.9% of their size, and 0.06 eV at most). Cells of twice the size moved 15 solution energies by 0.05 eV on average (1.4% of their size, and 0.19 eV at most). VASP in our DFT code's place moved 9 solution energies by 0.01 eV on average (0.3% of their size, and 0.03 eV at most).", "doubts": ["Some of these results are doubtful; see the notes after them."], "host": {"name": "ZrC", "structure": "rock salt", "space_group": "Fm-3m (225)", "r²SCAN lattice constants, Å": [4.712, 4.712, 4.712], "r²SCAN bulk modulus, GPa": 230, "supercell": "128 sites, at least 13.33 Å from their images", "formation energy, eV per atom": {"r²SCAN": -1.06, "PBEsol": -0.93, "RPBE": -0.92, "optB86b-vdW": -0.99}, "r²SCAN mean Bader charges, e": {"Zr": 2.0, "C": -2.0}, "r²SCAN chemical potentials, in eV from the pure elements'": {"Zr-rich (where C vacancies cost nothing)": {"Zr": -0.98, "C": -1.14}, "C-rich": {"Zr": -2.13, "C": 0.0}}}, "sites": {"on the Zr site": {"solution energy, eV": {"against pure Zr": {"r²SCAN": 0.23, "PBEsol": 0.14, "RPBE": 0.17, "optB86b-vdW": 0.22}, "Zr-rich (where C vacancies cost nothing)": {"r²SCAN": -0.75, "PBEsol": -0.76, "RPBE": -0.8, "optB86b-vdW": -0.57}, "C-rich": {"r²SCAN": -1.89, "PBEsol": -1.73, "RPBE": -1.67, "optB86b-vdW": -1.76}}, "agreement": "r²SCAN, PBEsol, RPBE and optB86b-vdW put its value against pure Zr from 0.14 to 0.23 eV, a spread of 39% of r²SCAN's value.", "in r²SCAN": {"guest's nearest atoms' distances, Å": {"C": [2.28, 2.28, 2.29, 2.29, 2.29, 2.29]}, "guest's Bader charge, e": 2.06, "guest's Bader volume, Å³": 11.7, "guest's moment, μB": 0.0, "relaxation volume, Å³": -4.7, "those distances in the perfect crystal, Å": {"C": [2.36, 2.36, 2.36, 2.36, 2.36, 2.36]}, "guest's distance from the site, Å": 0.0, "largest move of a host atom, Å": 0.07, "strain energy of the fixed cell, eV": 0.01, "atoms around the guest (x y z from it, Å)": "C 0.00 -2.28 0.00; C -2.28 0.00 0.00; C 0.00 0.00 2.29; C 0.00 0.00 -2.29; C 2.29 0.00 0.00; C 0.00 2.29 0.00; Zr -2.35 -2.35 0.00; Zr 0.00 -2.35 -2.35; Zr -2.35 0.00 -2.35; Zr -2.35 0.00 2.35; Zr 0.00 -2.35 2.35; Zr 2.35 -2.35 0.00; Zr -2.35 2.35 0.00; Zr 2.35 0.00 2.35; Zr 0.00 2.35 2.35; Zr 0.00 2.35 -2.35; Zr 2.35 0.00 -2.35; Zr 2.35 2.35 0.00"}}, "added, as an interstitial": {"solution energy, eV": {"r²SCAN": 8.14, "PBEsol": 8.65, "RPBE": 8.26, "optB86b-vdW": 8.54}, "agreement": "r²SCAN, PBEsol, RPBE and optB86b-vdW put it from 8.14 to 8.65 eV, a spread of 6% of r²SCAN's value.", "in r²SCAN": {"form": "The guest lies off the sites, 2.03 Å from the nearest.", "guest's nearest atoms' distances, Å": {"C": [2.03, 2.03, 2.03, 2.03], "Zr": [2.51, 2.51, 2.51, 2.51]}, "guest's Bader charge, e": 1.34, "guest's Bader volume, Å³": 11.0, "guest's moment, μB": 0.0, "relaxation volume, Å³": 28.2, "atoms around the guest (x y z from it, Å)": "C 1.17 -1.17 1.17; C -1.17 1.17 1.17; C 1.17 1.17 -1.17; C -1.17 -1.17 -1.17; Zr -1.45 1.44 -1.45; Zr 1.44 -1.45 -1.45; Zr -1.45 -1.45 1.44; Zr 1.45 1.45 1.45", "strain energy of the fixed cell, eV": 0.34}}}, "compared": {"Zr-rich (where C vacancies cost nothing)": {"lowest of these sites": {"r²SCAN": "Zr site", "PBEsol": "Zr site", "RPBE": "Zr site", "optB86b-vdW": "Zr site"}, "each route's highest saddle over the guest on its lowest site, eV": {"as an interstitial": {"r²SCAN": 10.81, "PBEsol": 11.0, "RPBE": 10.65, "optB86b-vdW": 10.72}, "by Zr vacancies": {"r²SCAN": 12.65, "PBEsol": 12.83, "RPBE": 11.59, "optB86b-vdW": 12.95}}, "lowest of these routes": {"r²SCAN": "as an interstitial", "PBEsol": "as an interstitial", "RPBE": "as an interstitial", "optB86b-vdW": "as an interstitial"}}, "C-rich": {"lowest of these sites": {"r²SCAN": "Zr site", "PBEsol": "Zr site", "RPBE": "Zr site", "optB86b-vdW": "Zr site"}, "each route's highest saddle over the guest on its lowest site, eV": {"as an interstitial": {"r²SCAN": 11.95, "PBEsol": 11.97, "RPBE": 11.53, "optB86b-vdW": 11.91}, "by Zr vacancies": {"r²SCAN": 11.51, "PBEsol": 11.86, "RPBE": 10.71, "optB86b-vdW": 11.76}}, "lowest of these routes": {"r²SCAN": "by Zr vacancies", "PBEsol": "by Zr vacancies", "RPBE": "by Zr vacancies", "optB86b-vdW": "by Zr vacancies"}}}, "notes_on_the_results": {"doubts": ["The route by Zr vacancies has doubts, which its own record lists."]}, "run_times": ["r²SCAN relaxation of the perfect supercell, in our DFT code (128 atoms): 56 s on 16 vCPUs (AMD EPYC).", "r²SCAN single points at the full cutoff, on the fine mesh with a search for lower electronic states, and on the coarse mesh, in our DFT code (128 atoms): 667 s on 16 vCPUs (AMD EPYC).", "single points in PBEsol, RPBE, optB86b-vdW, in our DFT code (128 atoms): 83 s on 8 vCPUs (AMD EPYC).", "relaxations of a reference crystal or molecule in each functional, in our DFT code, 8 runs (1 to 8 atoms): 4 to 13 s each on 8 vCPUs (AMD EPYC).", "a search for single sites' forms with the learned potential PET-OMat-S 1.0, which only proposes structures (128 atoms): 65 s on 4 vCPUs (AMD EPYC).", "r²SCAN relaxations of one site, in our DFT code (128 atoms): 128 s on 8 vCPUs (AMD EPYC).", "r²SCAN single points at the full cutoff, on the fine mesh with a search for lower electronic states, and on the coarse mesh, in our DFT code, 3 runs (128 to 129 atoms): 28 to 32 s each on one H100.", "single points in PBEsol, RPBE, optB86b-vdW, in our DFT code, 2 runs (128 to 129 atoms): 11 to 15 s each on one H100.", "a search for forms and paths with the learned potential PET-OMat-S 1.0, which only proposes structures (129 atoms): 801 s on 8 vCPUs (AMD EPYC).", "a stretch of the search for the lowest path, which is many r²SCAN relaxations and elastic bands, in our DFT code (129 atoms): 169 s on one H100."]}